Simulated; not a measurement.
{"formula": "CaCO3", "space_group": "P321", "property": "Raman spectrum", "method": {"name": "harmonic modes at Γ, from force constants, Born charges and Raman tensors by perturbation theory in r²SCAN, with Placzek's formula for a powder's areas at 532 nm and 300 K, off resonance", "program": "The DFT code, with our own scripts for the modes, their symmetries and their areas", "known_error": "In our tests on 40 insulators, half of 110 measured Raman lines were met within 1.4%, and nine in ten within 7%; the line of largest area was the one that is measured strongest in 8 of 10 crystals (whose spectra we took from memory), and no efficiency was set against a measured one."}, "notes": ["Strongest means of largest area. Widths aren't calculated, and a narrow line may stand taller.", "Only a few kinds of bond are examined in naming a mode's motion, so it may also stretch others.", "Stability away from Γ wasn't calculated.", "The remaining notes are on the crystal's structure and ground state.", "The gap in r²SCAN is typically 20 to 30% too narrow, by our tests."], "caution": "Some of these results are doubtful; see the notes after them.", "values": {"lines_allowed_by_symmetry": 20, "strongest_line_cm-1": 1093, "strongest_line_percent_of_area": 22, "strongest_line_efficiency_1e-9_per_cm_per_sr": 21, "total_efficiency_1e-9_per_cm_per_sr": 96, "lines": [{"frequency_cm-1": 73, "symmetry": "E", "area_percent_of_strongest": 12, "kinetic_energy_and_motion": "O 73%, Ca 18%"}, {"frequency_cm-1": 117, "symmetry": "E", "area_percent_of_strongest": 12, "kinetic_energy_and_motion": "O 62%, Ca 30%"}, {"frequency_cm-1": 158, "symmetry": "E", "area_percent_of_strongest": 8, "kinetic_energy_and_motion": "O 76%, Ca 15%"}, {"frequency_cm-1": 162, "symmetry": "A1", "area_percent_of_strongest": "<1", "kinetic_energy_and_motion": "O 93%; turns CO₃ groups"}, {"frequency_cm-1": 182, "symmetry": "E", "area_percent_of_strongest": 10, "kinetic_energy_and_motion": "O 56%, Ca 39%"}, {"frequency_cm-1": 203, "symmetry": "E", "area_percent_of_strongest": 61, "kinetic_energy_and_motion": "Ca 65%, O 34%"}, {"frequency_cm-1": 228, "symmetry": "A1", "area_percent_of_strongest": "<1", "kinetic_energy_and_motion": "Ca 57%, O 37%"}, {"frequency_cm-1": 270, "symmetry": "E", "area_percent_of_strongest": 13, "kinetic_energy_and_motion": "O 59%, Ca 36%"}, {"frequency_cm-1": 296, "symmetry": "E", "area_percent_of_strongest": 67, "kinetic_energy_and_motion": "O 67%, Ca 28%"}, {"frequency_cm-1": 310, "symmetry": "E", "area_percent_of_strongest": 60, "kinetic_energy_and_motion": "O 69%, Ca 27%; turns CO₃ groups"}, {"frequency_cm-1": 364, "symmetry": "A1", "area_percent_of_strongest": "<1", "kinetic_energy_and_motion": "O 45%, Ca 43%"}, {"frequency_cm-1": 707, "symmetry": "E", "area_percent_of_strongest": 9, "kinetic_energy_and_motion": "O 92%; bends CO₃ groups"}, {"frequency_cm-1": 709, "symmetry": "E", "area_percent_of_strongest": 10, "kinetic_energy_and_motion": "O 92%; bends CO₃ groups"}, {"frequency_cm-1": 710, "symmetry": "E", "area_percent_of_strongest": 13, "kinetic_energy_and_motion": "O 92%; bends CO₃ groups"}, {"frequency_cm-1": 869, "symmetry": "A1", "area_percent_of_strongest": "<1", "kinetic_energy_and_motion": "C 76%, O 24%; bends CO₃ groups"}, {"frequency_cm-1": 1093, "symmetry": "A1", "area_percent_of_strongest": 100, "kinetic_energy_and_motion": "O 100%; stretches C–O symmetrically"}, {"frequency_cm-1": 1096, "symmetry": "A1", "area_percent_of_strongest": 68, "kinetic_energy_and_motion": "O 100%; stretches C–O symmetrically"}, {"frequency_cm-1": 1410, "symmetry": "E", "area_percent_of_strongest": 1, "kinetic_energy_and_motion": "C 73%, O 26%; stretches C–O antisymmetrically"}, {"frequency_cm-1": 1432, "symmetry": "E", "area_percent_of_strongest": 7, "kinetic_energy_and_motion": "C 74%, O 26%; stretches C–O antisymmetrically"}, {"frequency_cm-1": 1441, "symmetry": "E", "area_percent_of_strongest": 9, "kinetic_energy_and_motion": "C 74%, O 26%; stretches C–O antisymmetrically"}], "optical_modes_by_where_symmetry_allows_them": {"Raman": "6A1", "infrared": "8A2", "Raman and infrared": "14E"}, "mean_electronic_permittivity": 2.62}, "measured": ["Measured on CaCO3 (R-3c): electronic permittivity 2.63 (in the basal plane, infrared reflectance).", "Measured on CaCO3 (calcite, R-3c): electronic permittivity 2.683 (in the basal plane, extrapolated from visible refractive index, refractive index dispersion).", "Measured on CaCO3 (R-3c): electronic permittivity 2.17 (along c, infrared reflectance)."], "structure": {"cell": {"a": 4.978, "c": 8.618}, "sites": [["Ca", "1a", 0, 0, 0], ["Ca", "2d", "1/3", "2/3", 0.3347], ["C", "1b", 0, 0, 0.5], ["C", "2d", "1/3", "2/3", 0.8296], ["O", "3f", 0.7417, 0, 0.5], ["O", "6g", 0.077, 0.4063, 0.8297]], "relaxed_in": "r²SCAN", "starting_structure": "a calculated one from the Materials Project"}, "ground_state": {"method": "r²SCAN", "program": "dft", "energy_above_hull_meV_per_atom": 8, "magnetic_order": "none"}, "notes_on_the_results": {"notes": ["The line at 1096 cm⁻¹ is 68% as strong as the strongest, so the calculation's error could make them change places.", "In the vibration at 1093 cm⁻¹, with the largest move of an atom taken as 0.1 Å, the first-order changes of length include −0.01 to +0.10 Å for C–O (1.29 Å long) and −0.05 to +0.01 Å for Ca–O (2.35 to 2.37 Å long).", "For the three strongest lines, the sites with at least 15% of the kinetic energy are: O2 (99%) in the A1 line at 1093 cm⁻¹; O1 (99%) in the A1 line at 1096 cm⁻¹; O1 (64%) and Ca2 (28%) in the E line at 296 cm⁻¹. An element's sites are numbered in the structure's order.", "Polar modes are given at their transverse frequencies, with only the Raman area that is scattered within about 15 cm⁻¹ of those. Their longitudinal and oblique waves scatter at other frequencies, up to 1560 cm⁻¹, and are left out of the lines, the total and the shares.", "The remaining notes are on the crystal's structure and ground state.", "The crystal's relaxation began in space group C2 with 15 atoms in the primitive cell, and ended within 0.03 Å of the higher symmetry of space group P321.", "The crystal lies 8 meV per atom above another structure of this formula, a measured one (COD 9000965) in space group R-3c."]}, "run_times": {"this_property": ["r²SCAN DFPT Γ-point phonons, permittivity and Born charges with their ground state (15 atoms, 48 k-points, further k-points of its own for the field's response): 29 s on 16 vCPUs (AMD EPYC).", "r²SCAN DFPT Raman tensors and χ⁽²⁾ with their ground state (15 atoms, 32 k-points, further k-points of its own for the field's response): 35 s on 16 vCPUs (AMD EPYC).", "Together these used 17 vCPU-minutes."]}}